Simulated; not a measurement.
{"formula": "RuSe2", "space_group": "Pa-3", "property": "relaxed structure and ground state", "method": {"name": "BLYP", "program": "dft", "in_general": "The crystal is relaxed with density functional theory in a plane-wave PAW code, using BLYP, a GGA functional, with spin. DFT starts from a learned potential's guess (PET-MAD or PET-OMat) where that lies near the starting structure, and from the starting structure too where the guess goes far. A few collinear magnetic orders are tried wherever a moment survives, and the relaxation keeps the starting symmetry unless such an order lowers it. All this is at 0 K, for perfectly ordered crystals, without zero-point energy, spin–orbit coupling, a Hubbard U or long-range dispersion forces."}, "structure": {"cell": {"a": 6.132}, "sites": [["Ru", "4a", 0, 0, 0], ["Se", "8c", 0.3795, 0.3795, 0.3795]], "relaxed_in": "BLYP", "starting_structure": "a measured one from the Crystallography Open Database", "before_relaxation": {"space_group": "Pa-3", "cell": {"a": 5.934}, "sites": [["Ru", "4a", 0, 0, 0], ["Se", "8c", 0.3807, 0.3807, 0.3807]]}}, "values": {"volume_Å3_per_atom": 19.21, "density_g_per_cm3": 7.46, "formation_energy_eV_per_atom": -0.308, "band_gap_eV": 0.36, "least_direct_gap_eV": 0.66, "magnetic_order": "none"}, "measured": ["Measured at an unlisted temperature: a = 5.934 Å (Lutz et al., Acta Crystallographica C, 1990; COD 9014395). The relaxed volume is 10.3% larger. In the measured cell, the relaxed fractional coordinates put every atom within 0.02 Å of its measured place."], "notes_on_the_results": {"notes": ["Relaxed RuSe₂: space group Pa-3, 12 atoms in the primitive cell, 19.21 Å³ per atom, 7.46 g/cm³", "Neighbours: Ru has 6 Se at 2.55 Å [RuSe₆ octahedron, angles 85 to 95°]. Se has 3 Ru at 2.55 Å and 1 Se at 2.56 Å.", "Formation energy: −0.308 eV per atom, from hcp Ru (space group P6_3/mmc) and trigonal Se (space group P3_121).", "Magnetism: no moments survive from a start with parallel spins.", "Band gap (BLYP): 0.36 eV, indirect, from a point near k = (0.4, 0, 0) to Γ. The least direct gap is 0.66 eV, at Γ. Here k is in the reciprocal axes of the conventional cell."]}, "run_times": {"this_calculation": ["BLYP single point, 5 runs (12 atoms): from 3 s (54 k-points, light settings) to 9 s (250 k-points) on 4 vCPUs, summing to 32 s.", "BLYP relaxation (12 atoms, 5×5×5 k-mesh, 5 steps): 8 s on 4 vCPUs (AMD EPYC).", "BLYP single point with band energies, 2 runs (12 atoms, 5×5×5 k-mesh): 5 s (bands at 13 k-points) and 11 s (bands at 36 k-points) on 4 vCPUs.", "Together these used 3.7 vCPU-minutes."]}}